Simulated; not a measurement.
{"formula": "Ga2Te3", "space_group": "Cc", "property": "surface energy and band edges", "of": {"face": "(0 1 0)", "termination": "GaTe2, with Te at 1.95 Å beneath it as cut"}, "method": {"name": "r²SCAN+rVV10 on a slab, with HSE06 for the band edges that are marked so", "program": "dft", "known_error": "In our tests on ten faces, ionisation energies were on average 0.4 eV off in HSE06 and 0.8 in r²SCAN, and up to 1.1 and 1.7 too low (MgO), and seven faces' affinities 0.3 and 0.4 eV off on average, and up to 0.9 and 1.2; the surface energy is untested."}, "notes": ["The band edges are the crystal's own, and leave out the face's states in the gap.", "The cut breaks 4.1 Ga–Te (2.66 Å) bonds per nm², for the two new faces together.", "The slab is bare and stoichiometric. A learned potential (PET-OMat) chose its cut and starting positions, from which r²SCAN+rVV10 relaxed it, with its middle held. A reconstruction may have been missed.", "The remaining notes are on the crystal's structure and ground state.", "Without spin–orbit coupling, a narrow gap in r²SCAN+rVV10 of a compound of Sb, Te, Hg or Tl can be too wide as well as too narrow.", "With spin–orbit coupling a gap in r²SCAN+rVV10 is usually too narrow, so it needn't be nearer the real one than the gap without."], "values": {"surface_energy_J_per_m2": 0.43, "ionisation_energy_eV": 4.98, "electron_affinity_eV": 4.04, "ionisation_energy_hse06_eV": 5.17, "electron_affinity_hse06_eV": 3.82, "gap_at_face_eV": 0.71, "empty_surface_states_below_conduction_bottom_eV": 0.23, "tensile_surface_stress_averaged_over_directions_N_per_m": 0.0, "outer_atoms_move_out_from_slab_middle_A": {"Ga": -0.48, "Te": {"least": -0.02, "greatest": 0.14}}}, "structure": {"cell": {"a": 7.231, "b": 12.634, "c": 7.21, "beta": 108.83}, "sites": [["Ga", "4a", 0, 0.0866, 0], ["Ga", "4a", 0.0283, 0.2497, 0.5032], ["Te", "4a", 0.1275, 0.4176, 0.3581], ["Te", "4a", 0.1384, 0.2637, 0.8915], ["Te", "4a", 0.1697, 0.0772, 0.3873]], "relaxed_in": "r²SCAN+rVV10", "starting_structure": "a calculated one from the Materials Project", "slab": {"atoms": 30, "thickness_A": 19.0, "surface_cell": {"a": 7.21, "b": 7.23, "gamma": 108.8}}}, "ground_state": {"method": "r²SCAN+rVV10", "program": "dft", "energy_above_hull_meV_per_atom": 0, "magnetic_order": "none"}, "notes_on_the_results": {"notes": ["The values leave out spin–orbit coupling, which takes the crystal's gap from 0.94 to 0.78 eV, and can move both band edges."]}, "run_times": {"this_property": ["The learned potential PET-OMat, first guess at the structure, which DFT may not use (10 atoms): 7 s on 4 vCPUs (AMD EPYC).", "The learned potential PET-OMat, screening and relaxations of candidate slabs, 3 runs (at most 128 atoms): from 53 s (1 face) to 4.4 min (14 faces) on 16 vCPUs (AMD EPYC), summing to 8.1 min.", "r²SCAN+rVV10 relaxation in a fixed cell, 11 runs (cell with vacuum): from 29 s (20 atoms, 9 k-points, 5 steps) to 6.0 min (80 atoms, 15 k-points, 6 steps) on 16 vCPUs (AMD EPYC), summing to 21 min.", "r²SCAN+rVV10 single point, 22 runs: from 12 s (20 atoms, 9 k-points, cell with vacuum) to 6.7 min (80 atoms, 32 k-points, cell with vacuum) on 16 vCPUs, summing to 36 min.", "r²SCAN+rVV10 single point, 6 runs: from 14 s (10 atoms, 36 k-points) to 40 s (20 atoms, 9 k-points, cell with vacuum) on 4 vCPUs (AMD EPYC), summing to 2.6 min.", "r²SCAN+rVV10 single point with band energies (30 atoms, 16 k-points, bands at 20 k-points, cell with vacuum): 68 s on 16 vCPUs (AMD EPYC).", "r²SCAN+rVV10 single point with band energies, 2 runs (10 atoms, bands at 1 k-point): 12 s (3×3×3 k-mesh) and 18 s (60 k-points) on 4 vCPUs (AMD EPYC).", "HSE06 single point with band energies (10 atoms, 60 k-points, bands at 5 k-points): 67 s on 16 vCPUs (AMD EPYC).", "HSE06 single point, 3 runs (9 k-points, cell with vacuum): from 5.4 min (20 atoms) to 22 min (30 atoms) on 16 vCPUs (AMD EPYC), summing to 38 min.", "HSE06 single point (60 atoms, 6 k-points, cell with vacuum): 37 min on 32 vCPUs (AMD EPYC).", "Together these used 48 vCPU-hours.", "These runs were for 5 cuts of its faces together."]}}